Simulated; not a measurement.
{"formula": "LaPdSb", "space_group": "P6_3/mmc", "property": "band gap", "method": {"name": "HSE06, without phonons or spin–orbit coupling, but for the values that name the coupling", "program": "dft", "known_error": "In our tests HSE06 closed several narrow gaps, of up to 0.3 eV, and an optical one of 0.75 eV. A zero can also be false where the real crystal has a lower symmetry."}, "structure": {"cell": {"a": 4.612, "c": 8.206}, "sites": [["La", "2a", 0, 0, 0], ["Pd", "2c", "1/3", "2/3", 0.25], ["Sb", "2d", "1/3", "2/3", 0.75]], "relaxed_in": "r²SCAN+rVV10", "starting_structure": "a calculated one from the Materials Project"}, "values": {"band_gap_eV": 0.0, "band_gap_with_spin_orbit_eV": 0.0}, "ground_state": {"method": "r²SCAN+rVV10", "program": "dft", "energy_above_hull_meV_per_atom": 0, "band_gap_eV": 0.0, "band_gap_with_spin_orbit_eV": 0.0, "magnetic_order": "none"}, "notes_on_the_results": {"notes": ["The valence and conduction bands overlap, by at least 0.51 eV.", "When HSE06 is made self-consistent with spin–orbit coupling, any gap is still under 0.05 eV."]}, "run_times": {"this_property": ["HSE06 single point with band energies (6 atoms, 144 k-points, bands at 3 k-points): 83 s on 16 vCPUs (Intel Xeon).", "HSE06+SOC single point (6 atoms, 144 k-points): 4.1 min on 16 vCPUs (AMD EPYC).", "Together these used 87 vCPU-minutes."]}}